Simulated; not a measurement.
{"title": "On GaF₃(01-12) at its fivefold site, one Ga atom takes 1 Br in exchange for the surface's halide", "sort": "ligand exchange", "process": "A model of a step in thermal atomic layer etching. Materials and reagents are varied systematically, so this pair needn't be a known or workable etch.", "surface": "GaF₃(01-12) at its fivefold site. The reacting atom is one of the top Ga atoms, chosen for its low coordination. It starts with 5 F as neighbours, of which no F is terminal.", "notation": "Each energy is that of its equation's right side less the left, so it's negative where energy is released. What isn't in square brackets is a gas.", "series": [{"series": "On fluorides and fluorinated surfaces, a metal atom takes 1 Br in exchange for the surface's halide", "what_changes": "the surface", "here": "GaF₃(01-12) at its fivefold site"}, {"series": "On surfaces of GaF₃, a metal atom takes 1 Br in exchange for the surface's halide", "what_changes": "the face or the site", "here": "GaF₃(01-12) at its fivefold site"}, {"series": "On the fivefold site of the (01-12) face of a trifluoride of corner-sharing octahedra, a metal atom takes 1 Br in exchange for the surface's halide", "what_changes": "the compound", "here": "GaF₃"}, {"series": "On GaF₃(01-12) at its fivefold site, one Ga atom takes 1 of an anionic ligand in exchange for the surface's halide", "what_changes": "the ligand", "here": "Br"}, {"series": "On GaF₃(01-12) at its fivefold site, one Ga atom takes one Br after another", "what_changes": "their number", "here": 1}], "method": {"slab": "The slab was cut from the crystal, at r²SCAN+rVV10's lattice, as a stoichiometric and nonpolar one whose ending the learned potential PET-MAD chose. Both its sides were relaxed in r²SCAN+rVV10 before its lowest atoms were held. For this record DFT relaxed all but the 56 held atoms of the slab's 192 (Ga₄₈F₁₄₄), in a periodic cell of 14.21 by 14.21 Å at 86° (2.01 nm²) that is 30 Å high.", "dft": "Plane-wave PAW DFT in our DFT code, with a cutoff of 570 eV (around which the plane waves fade out), the Γ point alone, Gaussian smearing of 0.02 eV and a dipole correction. Each gas is one molecule in a box, at the same cutoff. Structures were converged on r²SCAN+rVV10's own forces, to 0.03 eV/Å unless a doubt says otherwise, by our optimiser, in which a learned potential only chooses the next point. Each energy is then a single point with a search for lower electronic states, magnetic ones included. The values in HSE06-D3(BJ), rev-vdW-DF2, RPBE and ωB97M-V are such single points on r²SCAN+rVV10's structures, and not those methods' own minima or saddles. RPBE has no dispersion term, so can put a state that dispersion binds, as it does a large adsorbed molecule, far too high.", "search": "Each changed surface was searched with the potential PET-MAD-S 1.6, learned from r²SCAN without spin, with D3(BJ) added, in 144 to 480 relaxations from random starts, short hot dynamics, ligands placed anew and hops of anions. Only forms in which every ligand is whole and bonded to the reacting atom, and no other metal atom has moved by over 1.6 Å, were counted. Those counts include a deeper search, from new starts and with more moves of anions, for the surface without its Ga atom and 3 F. The vacancy was also searched without the limit on moves. More starts were then made from these states' forms and their relatives' (with other ligands, or more or fewer, on this slab or a like one), and most were first relaxed and ranked with a second learned potential. Such a start led DFT to the given form of [the surface without its Ga atom and 3 F, with its other metal atoms free to change sites]. This record's counts and times leave out that ranking, and the starts that weren't kept. Molecules' shapes and spins were searched with the learned potential OrbMol-v2. DFT relaxed the lowest one or few of each, and its own lowest is given. A lower form may exist.", "crystal": "The bulk crystal is GaF₃ in the space group R-3c, relaxed in r²SCAN+rVV10, with a 5×5×5 mesh of k-points."}, "known_errors": ["This sort missed our check against the temperatures at which chlorosilanes and TiCl₄ begin to etch fluoride powders, which tests only an order. Over 17 cases, the energy of an atom's whole removal from one flat face in r²SCAN+rVV10 put 28 of 38 like pairs (74%) in the measured order, where the mark was 75% and chance gives 50%. Those cases rest on seven slabs, and no other ligand or sort of surface was tested.", "A search with twice the effort and another seed led DFT to a form of one of the changed surfaces over 0.1 eV lower in 11 of 46 repeated cases (by up to 1.33 eV). Those repeats were made without any deeper search. On halides, slabs with 1.5 to 2.1 times the atoms changed 12 cases' energies by 0.076 eV on average (2.1% of their mean size), and by at most 0.22. VASP, on the same structures and where it found the same total moments, changed 26 cases' energies by 0.035 eV on average (1.3% of their mean size), and by at most 0.18. A finer k-mesh changed 24 cases' energies by 0.007 eV on average (0.2% of their mean size), and by at most 0.08.", "With two or more ligands on the atom, one search alone can miss a far lower form. ", "Molecules and crystals passed our check of the changes between like cases, against measured or tabulated enthalpies, which include the vibrations that these energies lack. r²SCAN+rVV10's mean errors, with their shares of the enthalpies' mean size, were 0.17 eV (5%) for 19 sublimations of halides, 0.10 eV (9%) for 13 gaseous dimers and adducts, 0.31 eV (33%) for 9 gas reactions that each exchange two to four F for Cl (half of it from InF₃ alone) and 0.33 eV (35%) for 4 reactions that form gaseous acetylacetonates. In the first two groups its values mostly lie above the enthalpies. On r²SCAN+rVV10's structures the four shares were 4, 8, 50 and 52% in HSE06-D3(BJ); 11, 10, 39 and 46% in rev-vdW-DF2; 43, 42, 41 and 53% in RPBE; 4, 5, 35 and 24% in ωB97M-V.", "Energies are electronic ones, extrapolated to no smearing, with no zero-point, thermal or entropy terms and no spin–orbit coupling. They hold for this slab and coverage, and the slab's size wasn't varied for this case.", "These are differences between minima. No barrier was calculated, nor any decomposition of the ligands, and each gas is the one written molecule, though some would condense or form larger ones."], "values": [{"quantity": "energy to take up the last ligand from its acid", "definition": "[the starting surface] + HBr → [the surface with 1 Br on its Ga atom and 1 F fewer] + HF", "eV": {"r²SCAN+rVV10": -0.24, "HSE06-D3(BJ)": -0.32, "rev-vdW-DF2": -0.26, "RPBE": 0.02, "ωB97M-V": -0.26}, "agreement": "The 4 methods with dispersion agree on the sign, and span 0.08 eV, or 33% of r²SCAN+rVV10's value."}, {"quantity": "energy for the atom to leave with its ligands", "definition": "[the surface with 1 Br on its Ga atom and 1 F fewer] → [the surface without its Ga atom and 3 F] + GaF₂Br", "eV": {"r²SCAN+rVV10": 4.43, "HSE06-D3(BJ)": 3.92, "rev-vdW-DF2": 3.44, "RPBE": 1.71, "ωB97M-V": 4.23}, "agreement": "The 4 methods with dispersion agree on the sign, and span 0.99 eV, or 22% of r²SCAN+rVV10's value. RPBE, without dispersion, has the same sign as r²SCAN+rVV10."}, {"quantity": "energy for the atom to leave as its plain halide", "definition": "[the starting surface] → [the surface without its Ga atom and 3 F] + GaF₃", "eV": {"r²SCAN+rVV10": 4.76, "HSE06-D3(BJ)": 4.23, "rev-vdW-DF2": 3.73, "RPBE": 2.28, "ωB97M-V": 4.55}, "agreement": "The 4 methods with dispersion agree on the sign, and span 1.03 eV, or 22% of r²SCAN+rVV10's value. RPBE, without dispersion, has the same sign as r²SCAN+rVV10."}, {"quantity": "energy of the whole removal from this site", "definition": "[the starting surface] + HBr → [the surface without its Ga atom and 3 F] + GaF₂Br + HF", "eV": {"r²SCAN+rVV10": 4.19, "HSE06-D3(BJ)": 3.6, "rev-vdW-DF2": 3.18, "RPBE": 1.73, "ωB97M-V": 3.97}, "agreement": "The 4 methods with dispersion agree on the sign, and span 1.01 eV, or 24% of r²SCAN+rVV10's value. RPBE, without dispersion, has the same sign as r²SCAN+rVV10."}, {"quantity": "energy of the vacancy's healing", "definition": "[the surface without its Ga atom and 3 F] → [the surface without its Ga atom and 3 F, with its other metal atoms free to change sites]", "eV": {"r²SCAN+rVV10": -1.06, "HSE06-D3(BJ)": -1.05, "rev-vdW-DF2": -1.06, "RPBE": -1.36, "ωB97M-V": -1.1}, "agreement": "The 4 methods with dispersion agree on the sign, and span 0.05 eV, or 5% of r²SCAN+rVV10's value. RPBE, without dispersion, has the same sign as r²SCAN+rVV10."}, {"quantity": "energy of the whole removal from the bulk crystal", "definition": "[one Ga atom's share of the bulk crystal] + HBr → GaF₂Br + HF", "eV": {"r²SCAN+rVV10": 2.36, "HSE06-D3(BJ)": 1.9, "rev-vdW-DF2": 1.66, "RPBE": 0.59, "ωB97M-V": 2.18}, "agreement": "The 4 methods with dispersion agree on the sign, and span 0.70 eV, or 30% of r²SCAN+rVV10's value. RPBE, without dispersion, has the same sign as r²SCAN+rVV10."}, {"quantity": "dimerisation energy of the product", "definition": "2 GaF₂Br → (GaF₂Br)₂", "eV": {"r²SCAN+rVV10": -1.82, "HSE06-D3(BJ)": -1.63, "rev-vdW-DF2": -1.46, "RPBE": -1.08, "ωB97M-V": -1.72}, "agreement": "The 4 methods with dispersion agree on the sign, and span 0.36 eV, or 20% of r²SCAN+rVV10's value. RPBE, without dispersion, has the same sign as r²SCAN+rVV10."}, {"quantity": "energy to take up the last ligand from another reagent", "definition": "[the starting surface] + SiBr₄ → [the surface with 1 Br on its Ga atom and 1 F fewer] + SiFBr₃", "eV": {"r²SCAN+rVV10": -0.79, "HSE06-D3(BJ)": -0.72, "rev-vdW-DF2": -0.74, "RPBE": -0.44, "ωB97M-V": -0.79}, "agreement": "The 4 methods with dispersion agree on the sign, and span 0.07 eV, or 9% of r²SCAN+rVV10's value. RPBE, without dispersion, has the same sign as r²SCAN+rVV10."}, {"quantity": "energy of the whole removal from this site by that reagent", "definition": "[the starting surface] + SiBr₄ → [the surface without its Ga atom and 3 F] + GaF₂Br + SiFBr₃", "eV": {"r²SCAN+rVV10": 3.64, "HSE06-D3(BJ)": 3.19, "rev-vdW-DF2": 2.7, "RPBE": 1.27, "ωB97M-V": 3.44}, "agreement": "The 4 methods with dispersion agree on the sign, and span 0.94 eV, or 26% of r²SCAN+rVV10's value. RPBE, without dispersion, has the same sign as r²SCAN+rVV10."}], "notes": ["In the search for the surface with 1 Br on its Ga atom and 1 F fewer, the learned potential met a form 0.16 eV below its own lowest, in which a ligand was no longer bonded to the reacting atom, and which DFT didn't calculate. That form was passed over, so the state may be metastable.", "The energies of leaving and removal are to the vacancy at the atom's own site. Adding the energy of healing gives them once its neighbours have moved."], "states": {"about": "All of these are r²SCAN+rVV10's, unless a key names another method. An atom's number is its place in the cell, and a bonded neighbour is any atom within about 1.3 times the sum of the covalent radii. A slab's gap and edges are those of the whole thin slab at its k-points, surface states and underside included, so they aren't the material's own. Where a molecule has no bound empty level, its LUMO is a state of its box. The dipole is the whole cell's, and is positive where its positive end is on top. Numbers differ from state to state. Positions are those of the reacting atom, its ligands and their bonded neighbours, or of the atoms around a vacancy, with the vacuum along +z.", "each": [{"state": "the starting surface", "formula": "Ga₄₈F₁₄₄", "bonded_neighbours_Å": {"Ga44": "F173 1.83, F96 1.84, F172 1.84, F171 1.85, F175 1.85"}, "bonds_that_tie_it_to_the_surface_Å": {"Ga44": [1.83, 1.84, 1.84, 1.85, 1.85]}, "bader_charges_e": {"Ga44": 2.23}, "gap_eV": {"r²SCAN+rVV10": 4.49, "HSE06-D3(BJ)": 6.03}, "band_edges_from_the_vacuum_eV": {"r²SCAN+rVV10": {"highest_filled": -10.25, "lowest_empty": -5.76}, "HSE06-D3(BJ)": {"highest_filled": -11.43, "lowest_empty": -5.4}}, "dipole_e_Å": 0.0, "positions_Å": "Ga44 1.17 7.77 14.68; F96 -0.48 7.32 15.37; F171 2.97 8.10 14.45; F172 1.01 9.45 15.44; F173 0.60 8.18 12.99; F175 1.55 5.98 14.48"}, {"state": "the surface with 1 Br on its Ga atom and 1 F fewer", "formula": "Ga₄₈BrF₁₄₃", "other_starts_relaxed_by_dft_lie_higher_by_eV": [0.34, 0.36], "bonded_neighbours_Å": {"Ga44": "F171 1.87, F96 1.88, F174 1.88, F172 1.91, F181 1.92, Br192 2.66"}, "bonds_that_tie_it_to_the_surface_Å": {"Ga44": [1.87, 1.88, 1.88, 1.91, 1.92]}, "ligands'_bonds_to_metal_atoms_Å": ["Br: Br192–Ga44 2.66, Br192–Ga46 2.43"], "rise_from_its_starting_place_Å": 0.15, "bader_charges_e": {"Ga44": 2.14, "Br192": -0.43}, "gap_eV": {"r²SCAN+rVV10": 3.6, "HSE06-D3(BJ)": 4.59}, "band_edges_from_the_vacuum_eV": {"r²SCAN+rVV10": {"highest_filled": -9.06, "lowest_empty": -5.46}, "HSE06-D3(BJ)": {"highest_filled": -9.68, "lowest_empty": -5.09}}, "dipole_e_Å": 0.38, "positions_Å": "Ga44 1.34 7.81 14.83; Ga46 4.61 7.72 15.00; F96 -0.41 7.36 15.37; F171 0.93 9.56 15.32; F172 0.66 8.11 13.07; F174 1.65 5.99 14.45; F181 3.03 8.23 14.03; Br192 3.05 7.90 16.86"}, {"state": "HBr", "formula": "HBr", "bonded_neighbours_Å": {"H1": "Br2 1.42"}, "bader_charges_e": {"H1": 0.13, "Br2": -0.13}}, {"state": "HF", "formula": "HF", "bonded_neighbours_Å": {"H1": "F2 0.92"}, "bader_charges_e": {"H1": 0.72, "F2": -0.72}}, {"state": "the surface without its Ga atom and 3 F", "formula": "Ga₄₇F₁₄₁", "other_starts_relaxed_by_dft_lie_higher_by_eV": [0.08, 0.1, 0.12, 0.19], "bonded_neighbours_Å": {"F170": "Ga40 1.77", "F172": "Ga44 1.72", "F95": "Ga15 1.73", "Ga47": "F180 1.72, F158 1.84, F173 1.89, F166 1.92, F76 1.93", "Ga44": "F172 1.72, F168 1.85, F169 1.89, F98 1.91, F171 1.92", "Ga45": "F179 1.72, F140 1.83, F127 1.86, F148 1.94, F167 1.97", "Ga31": "F174 1.86, F138 1.87, F141 1.90, F139 1.91, F137 1.92, F140 1.94"}, "gap_eV": {"r²SCAN+rVV10": 4.33, "HSE06-D3(BJ)": 5.87}, "dipole_e_Å": 0.64, "positions_Å": "Ga31 8.52 7.81 14.83; Ga44 1.09 4.17 14.93; Ga45 5.00 7.67 15.12; Ga47 1.45 11.27 14.92; F95 12.64 7.85 16.36; F170 0.66 8.26 12.97; F172 1.39 5.84 15.25"}, {"state": "GaF₂Br", "formula": "GaBrF₂", "bonded_neighbours_Å": {"Ga1": "F3 1.72, F2 1.72, Br4 2.22"}, "bader_charges_e": {"Ga1": 1.83, "F2": -0.7, "F3": -0.7, "Br4": -0.43}, "homo_lumo_gap_eV": {"r²SCAN+rVV10": 5.43, "HSE06-D3(BJ)": 6.3}, "positions_Å": "Ga1 8.11 7.86 7.89; F2 8.45 9.54 7.93; F3 7.10 7.34 6.59; Br4 8.90 6.45 9.41"}, {"state": "GaF₃", "formula": "GaF₃", "bonded_neighbours_Å": {"Ga1": "F4 1.72, F2 1.72, F3 1.72"}, "bader_charges_e": {"Ga1": 2.07, "F4": -0.69}}, {"state": "the surface without its Ga atom and 3 F, with its other metal atoms free to change sites", "formula": "Ga₄₇F₁₄₁", "other_starts_relaxed_by_dft_lie_higher_by_eV": [0.74, 0.94, 0.95, 1.15, 1.26], "bonded_neighbours_Å": {"F172": "Ga45 1.95, Ga44 1.96", "Ga45": "F95 1.85, F170 1.86, F169 1.90, F172 1.95, F97 1.98, F96 1.99", "F169": "Ga45 1.90, Ga47 1.97", "F170": "Ga45 1.86, Ga40 1.89", "F95": "Ga45 1.85, Ga15 1.92", "Ga15": "F174 1.71, F179 1.89, F99 1.90, F177 1.91, F95 1.92", "Ga31": "F139 1.72, F138 1.84, F137 1.90, F166 1.91, F127 2.01", "Ga16": "F102 1.85, F101 1.87, F100 1.89, F177 1.90, F99 1.91, F98 1.93"}, "gap_eV": {"r²SCAN+rVV10": 4.44, "HSE06-D3(BJ)": 5.98}, "dipole_e_Å": 0.3}, {"state": "(GaF₂Br)₂", "formula": "Ga₂Br₂F₄", "bonded_neighbours_Å": {"Ga1": "F2 1.72, F7 1.90, F3 1.90, Br4 2.22", "Ga5": "F6 1.72, F3 1.90, F7 1.90, Br8 2.22"}, "bader_charges_e": {"Ga1": 1.88, "Ga5": 1.88, "F7": -0.74, "Br8": -0.44}}, {"state": "SiBr₄", "formula": "SiBr₄", "bonded_neighbours_Å": {"Si1": "Br4 2.19, Br3 2.19, Br5 2.19, Br2 2.19"}, "bader_charges_e": {"Si1": 2.72, "Br5": -0.68}}, {"state": "SiFBr₃", "formula": "SiBr₃F", "bonded_neighbours_Å": {"Si1": "F2 1.58, Br3 2.18, Br4 2.18, Br5 2.18"}, "bader_charges_e": {"Si1": 2.94, "F2": -0.86, "Br5": -0.69}}]}, "run_times": ["r²SCAN+rVV10 relaxation in our DFT code, with the learned potential PET-MAD choosing the steps, 15 runs (188 to 192 atoms): 59 to 781 s each on 16 vCPUs (AMD EPYC, AMD EPYC 9755, Intel Xeon).", "r²SCAN+rVV10 single point in our DFT code, with a search for lower electronic states, 15 runs (188 to 192 atoms): 98 to 341 s each on 16 vCPUs (AMD EPYC, AMD EPYC 9755, Intel Xeon, Intel Xeon 6975P-C).", "search for low forms with the learned potential PET-MAD and D3(BJ), 5 runs (188 to 192 atoms): 2,524 to 4,671 s each on 16 vCPUs (AMD EPYC, Intel Xeon).", "search for low forms with the learned potential PET-MAD and D3(BJ) (192 atoms): 2,441 s on 32 vCPUs (Intel Xeon).", "rev-vdW-DF2 single point in our DFT code, with a search for lower electronic states, 4 runs (188 to 192 atoms): 71 to 248 s each on 16 vCPUs (AMD EPYC, AMD EPYC 9755, Intel Xeon).", "RPBE single point in our DFT code, with a search for lower electronic states, 4 runs (188 to 192 atoms): 50 to 176 s each on 16 vCPUs (AMD EPYC, AMD EPYC 9755).", "HSE06-D3(BJ) single point in our DFT code, with a search for lower electronic states, 2 runs (188 to 192 atoms): 20 to 21 s each on one H200.", "ωB97M-V single point in our DFT code, with a search for lower electronic states (192 atoms): 58 s on one H200.", "HSE06-D3(BJ) single point in our DFT code, with a search for lower electronic states (192 atoms): 1,673 s on 16 vCPUs (Intel Xeon).", "a run of our DFT code that needed more memory (192 atoms): 1,976 s on 16 vCPUs (AMD EPYC).", "ωB97M-V single point in our DFT code, with a search for lower electronic states, 3 runs (188 to 192 atoms): 56 to 64 s each on one H100.", "search for a molecule's low forms with the learned potential OrbMol-v2, 7 runs (2 to 7 atoms): 9 to 22 s each on 8 vCPUs (AMD EPYC, Intel Xeon).", "r²SCAN+rVV10 relaxation of a molecule in our DFT code, with the learned potential OrbMol-v2 choosing the steps, 7 runs (2 to 8 atoms): 12 to 36 s each on 16 vCPUs (AMD EPYC, Intel Xeon).", "r²SCAN+rVV10 single point of a molecule in our DFT code, with a search for lower electronic states, 6 runs (2 to 5 atoms): 29 to 58 s each on 8 vCPUs (AMD EPYC, AMD EPYC 9755).", "rev-vdW-DF2 single point of a molecule in our DFT code, with a search for lower electronic states, 6 runs (2 to 5 atoms): 18 to 43 s each on 8 vCPUs (AMD EPYC, AMD EPYC 9755).", "RPBE single point of a molecule in our DFT code, with a search for lower electronic states, 6 runs (2 to 5 atoms): 9 to 18 s each on 8 vCPUs (AMD EPYC, AMD EPYC 9755).", "HSE06-D3(BJ) single point of a molecule in our DFT code, with a search for lower electronic states, 3 runs (2 to 4 atoms): 19 to 23 s each on 8 vCPUs (AMD EPYC).", "ωB97M-V single point of a molecule in our DFT code, with a search for lower electronic states, 3 runs (2 to 4 atoms): 59 to 66 s each on 8 vCPUs (AMD EPYC).", "HSE06-D3(BJ) single point of a molecule in our DFT code, with a search for lower electronic states, 2 runs (4 to 8 atoms): 41 to 76 s each on 16 vCPUs (AMD EPYC 9755).", "ωB97M-V single point of a molecule in our DFT code, with a search for lower electronic states, 2 runs (4 to 8 atoms): 110 to 151 s each on 16 vCPUs (AMD EPYC 9755).", "HSE06-D3(BJ) single point in our DFT code, with a search for lower electronic states (188 atoms): 21 s on one H100.", "r²SCAN+rVV10 single point of a molecule in our DFT code, with a search for lower electronic states (8 atoms): 45 s on 16 vCPUs (Intel Xeon).", "rev-vdW-DF2 single point of a molecule in our DFT code, with a search for lower electronic states (8 atoms): 29 s on 16 vCPUs (Intel Xeon).", "RPBE single point of a molecule in our DFT code, with a search for lower electronic states (8 atoms): 16 s on 16 vCPUs (Intel Xeon).", "HSE06-D3(BJ) single point of a molecule in our DFT code, with a search for lower electronic states, 2 runs (5 atoms): 11 s each on one H200.", "ωB97M-V single point of a molecule in our DFT code, with a search for lower electronic states (5 atoms): 17 s on one H100.", "ωB97M-V single point of a molecule in our DFT code, with a search for lower electronic states (5 atoms): 17 s on one H200.", "r²SCAN+rVV10 single point of the bulk crystal in our DFT code, with a search for lower electronic states (8 atoms): 5 s on 16 vCPUs (AMD EPYC).", "rev-vdW-DF2 single point of the bulk crystal in our DFT code, with a search for lower electronic states (8 atoms): 5 s on 16 vCPUs (AMD EPYC).", "RPBE single point of the bulk crystal in our DFT code, with a search for lower electronic states (8 atoms): 4 s on 16 vCPUs (AMD EPYC).", "HSE06-D3(BJ) single point of the bulk crystal in our DFT code, with a search for lower electronic states (8 atoms): 56 s on 16 vCPUs (AMD EPYC).", "ωB97M-V single point of the bulk crystal in our DFT code, with a search for lower electronic states (8 atoms): 18 s on one H200."]}